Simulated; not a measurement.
{"material": "amorphous Mg₀.₉Hf₀.₁O₀.₆₇N₀.₂₉ on GaN", "family": "amorphous insulators on GaN and silicon carbide", "design": {"channel": "GaN", "host": "Mg", "guest": "Hf", "share": 0.1, "nitrogen": 0.3}, "what": "one cell of amorphous Mg₀.₉Hf₀.₁O₀.₆₇N₀.₂₉", "formula": "Hf7Mg62N20O46", "method": "Quenched from the melt with the learned potential PET-MAD, which also gave the vibrations, and relaxed with its cell in r²SCAN (our DFT code). The gap with vibrations is from one snapshot, so its difference from the gap at rest is noisy. A gap is at Γ. It passes over one filled level for every 20 anions, and up to as many empty ones that are spread over fewer than ten atoms. The optical permittivity is from r²SCAN in VASP.", "check_against_measurements": {"summary": "Barriers for holes were compared with 18 photoemission values from three groups, mostly of simple oxides on GaN. A change of insulator within one group's values was 0.63 eV off, against 1.03 eV for predicting no change, but among the metal oxides alone it was hardly better than predicting no change. Barriers for electrons failed the same check (1.6 eV off, no better than no change), and oxynitrides, the interface's own dipole and the other properties are unchecked.", "properties": {"barrier for holes": {"bar": "missed, with an error in a change of 0.63 eV, where 0.5 was allowed and predicting no change gives 1.03", "least_change_taken_as_resolved": "0.65 eV"}}, "failed": {"barrier for electrons": "an error in a change of 1.63 eV, against a bar of 0.50 and 1.60 for predicting no change"}}, "known_limit": "Against 12 measured cases on GaN and SiC, ten of this method's conduction edges were within about 0.8 eV, as often high as low. MgO's was about 3 eV too low, and that of an oxide of Al and Ti 1.5 eV too high. So a change in the barrier for electrons between insulators was no better than predicting none.", "caveats": ["By our own rule, a cell is partly crystallised if its cations' strongest Bragg peak is over half a perfect crystal's. Glassy ones have 0.15 to 0.4 of it, and some lie between.", "The hybrid's gaps of these glasses can miss those of real films by about 2 eV either way. Silica's is 9.9 eV against a measured 8.9 (Afanas'ev and Stesmans, 2000), and MgO's barriers on GaN are 2.3 eV for holes and 0.1 for electrons, against a measured 1.2 and 2.8 (Supardan and colleagues, 2019)."], "quench_ps": 14.1, "partly_crystallised": false, "density_g_cm3": 3.885, "optical_permittivity_zz": 3.787, "gap_ev": {"r2scan": 2.286, "hse06": 2.962, "dielectric_dependent_pbe0": 3.785, "dielectric_dependent_pbe0_with_vibrations": 3.639}, "cations": {"Hf": {"anions_around": 5.571, "median_bond_angstrom": 2.122}, "Mg": {"anions_around": 4.339, "median_bond_angstrom": 2.058}}, "largest_force_left_ev_angstrom": 0.042, "structure_from_learned_potential": {"lattice_angstrom": [[11.733, 0.0, 0.0], [0.0, 11.733, 0.0], [0.0, 0.0, 11.733]], "sites_fractional": [["O", 0.6682, 0.1948, 0.3151], ["Mg", 0.8442, 0.6504, 0.6345], ["O", 0.5608, 0.1031, 0.8385], ["O", 0.5901, 0.7991, 0.7029], ["Mg", 0.3458, 0.5272, 0.9183], ["O", 0.2685, 0.4385, 0.5282], ["Mg", 0.689, 0.966, 0.1484], ["Mg", 0.9148, 0.5587, 0.8229], ["Mg", 0.18, 0.2954, 0.5422], ["O", 0.4924, 0.5193, 0.0212], ["Mg", 0.5962, 0.4808, 0.5139], ["N", 0.8047, 0.6989, 0.2657], ["N", 0.6946, 0.9377, 0.3168], ["N", 0.941, 0.504, 0.6553], ["Mg", 0.8735, 0.4295, 0.1427], ["O", 0.6476, 0.105, 0.5692], ["Mg", 0.9367, 0.474, 0.4573], ["Mg", 0.451, 0.3538, 0.0413], ["Mg", 0.7353, 0.06, 0.4301], ["O", 0.8575, 0.708, 0.7949], ["Hf", 0.0928, 0.6369, 0.0126], ["O", 0.1774, 0.1168, 0.5956], ["Hf", 0.6519, 0.4715, 0.9444], ["Mg", 0.1206, 0.5001, 0.7053], ["Mg", 0.6559, 0.9975, 0.925], ["N", 0.7049, 0.8384, 0.0254], ["Mg", 0.575, 0.3301, 0.3423], ["O", 0.436, 0.0028, 0.6692], ["Mg", 0.8294, 0.2736, 0.3809], ["O", 0.1779, 0.6432, 0.6102], ["N", 0.924, 0.2065, 0.7504], ["O", 0.9322, 0.1856, 0.2843], ["Mg", 0.6101, 0.0038, 0.6963], ["Mg", 0.5505, 0.2705, 0.8218], ["O", 0.4974, 0.3352, 0.4961], ["Mg", 0.7999, 0.6998, 0.0902], ["Mg", 0.2656, 0.3256, 0.8119], ["Mg", 0.761, 0.4359, 0.682], ["Mg", 0.363, 0.182, 0.262], ["Mg", 0.1001, 0.1695, 0.7384], ["Mg", 0.1405, 0.0976, 0.1864], ["Mg", 0.4813, 0.5251, 0.1981], ["O", 0.818, 0.7809, 0.5319], ["Mg", 0.9429, 0.3405, 0.864], ["Mg", 0.0745, 0.3815, 0.0487], ["Mg", 0.4931, 0.1639, 0.5465], ["O", 0.999, 0.9625, 0.903], ["Mg", 0.7294, 0.5482, 0.2752], ["O", 0.1272, 0.0548, 0.3461], ["O", 0.4578, 0.5669, 0.5781], ["N", 0.4545, 0.3223, 0.2149], ["Mg", 0.3902, 0.8591, 0.4154], ["O", 0.2994, 0.7141, 0.4095], ["O", 0.7959, 0.3232, 0.5508], ["O", 0.0305, 0.3318, 0.4699], ["Mg", 0.2466, 0.2047, 0.0127], ["N", 0.7638, 0.9588, 0.7763], ["Mg", 0.2742, 0.978, 0.6402], ["Mg", 0.3962, 0.103, 0.7975], ["Mg", 0.2589, 0.0889, 0.4412], ["Mg", 0.8057, 0.1631, 0.6167], ["Mg", 0.1753, 0.8801, 0.3495], ["O", 0.9587, 0.7615, 0.0532], ["Mg", 0.2897, 0.7747, 0.9173], ["O", 0.2946, 0.4799, 0.7611], ["O", 0.4266, 0.0887, 0.3997], ["O", 0.2252, 0.1329, 0.8561], ["O", 0.1097, 0.7271, 0.8617], ["Mg", 0.8572, 0.918, 0.6214], ["O", 0.9999, 0.009, 0.14], ["Mg", 0.0853, 0.8666, 0.1138], ["O", 0.7767, 0.0755, 0.0364], ["Mg", 0.2717, 0.3924, 0.1768], ["Mg", 0.6205, 0.7782, 0.2869], ["N", 0.0386, 0.6027, 0.4073], ["N", 0.0034, 0.8407, 0.3456], ["Mg", 0.9145, 0.156, 0.125], ["O", 0.404, 0.2541, 0.7257], ["Hf", 0.5505, 0.7403, 0.0215], ["O", 0.7434, 0.5323, 0.0896], ["Mg", 0.1569, 0.7766, 0.705], ["N", 0.2834, 0.3674, 0.989], ["N", 0.5716, 0.4393, 0.7761], ["N", 0.6885, 0.5856, 0.6111], ["O", 0.2527, 0.2496, 0.3859], ["O", 0.5356, 0.0434, 0.1485], ["O", 0.1286, 0.3281, 0.7051], ["Mg", 0.4421, 0.8491, 0.7721], ["O", 0.0142, 0.5291, 0.132], ["Mg", 0.4126, 0.4022, 0.6444], ["O", 0.2652, 0.8848, 0.7776], ["Mg", 0.974, 0.822, 0.8132], ["N", 0.0272, 0.8692, 0.6464], ["Mg", 0.9625, 0.3303, 0.6248], ["Mg", 0.306, 0.6946, 0.2069], ["Mg", 0.0803, 0.2584, 0.3301], ["O", 0.2224, 0.8934, 0.024], ["N", 0.4502, 0.865, 0.9582], ["O", 0.3998, 0.6825, 0.7959], ["Hf", 0.5626, 0.6067, 0.7293], ["O", 0.047, 0.4945, 0.9062], ["O", 0.2569, 0.9264, 0.4888], ["O", 0.8353, 0.4272, 0.3132], ["O", 0.6345, 0.6482, 0.8872], ["N", 0.6122, 0.3022, 0.9939], ["Mg", 0.8262, 0.8363, 0.3726], ["Mg", 0.0528, 0.0094, 0.5408], ["Hf", 0.3743, 0.949, 0.1072], ["O", 0.5347, 0.7736, 0.4332], ["Mg", 0.6498, 0.7529, 0.5502], ["O", 0.1378, 0.7208, 0.1776], ["Hf", 0.9856, 0.6822, 0.2654], ["Mg", 0.3253, 0.6097, 0.6668], ["Mg", 0.3592, 0.3805, 0.3952], ["N", 0.2982, 0.098, 0.1268], ["N", 0.9187, 0.2981, 0.0307], ["N", 0.3125, 0.5208, 0.2926], ["Mg", 0.768, 0.2373, 0.9728], ["Mg", 0.4514, 0.6314, 0.4046], ["Mg", 0.0146, 0.7573, 0.5063], ["N", 0.497, 0.7054, 0.184], ["Mg", 0.891, 0.0595, 0.8249], ["N", 0.8875, 0.0484, 0.5002], ["Mg", 0.1665, 0.974, 0.8907], ["Mg", 0.9626, 0.0239, 0.3292], ["Mg", 0.7206, 0.7937, 0.826], ["O", 0.1405, 0.2776, 0.1693], ["Hf", 0.2068, 0.575, 0.4357], ["Mg", 0.5596, 0.0468, 0.3145], ["O", 0.2636, 0.6366, 0.0152], ["Mg", 0.5885, 0.2076, 0.1442], ["Mg", 0.8859, 0.9256, 0.0253], ["O", 0.8008, 0.4369, 0.8536], ["O", 0.5809, 0.5092, 0.3473], ["O", 0.3198, 0.875, 0.2522]]}, "structure_after_r2scan": {"lattice_angstrom": [[11.883, 0.4, 0.329], [0.4, 11.956, 0.005], [0.329, 0.005, 11.371]], "sites_fractional": [["O", 0.7043, 0.2091, 0.3106], ["Mg", 0.8365, 0.6474, 0.6311], ["O", 0.534, 0.1286, 0.8685], ["O", 0.5878, 0.7865, 0.6961], ["Mg", 0.3781, 0.5049, 0.9095], ["O", 0.2503, 0.4293, 0.5264], ["Mg", 0.718, 0.9624, 0.1401], ["Mg", 0.9045, 0.5662, 0.8292], ["Mg", 0.1695, 0.2878, 0.549], ["O", 0.4976, 0.5561, 0.048], ["Mg", 0.6286, 0.441, 0.5134], ["N", 0.7947, 0.7022, 0.2695], ["N", 0.6807, 0.9444, 0.3164], ["N", 0.9369, 0.4952, 0.6605], ["Mg", 0.8633, 0.4312, 0.1337], ["O", 0.6344, 0.1238, 0.5798], ["Mg", 0.9388, 0.4744, 0.4602], ["Mg", 0.4975, 0.2367, 0.0613], ["Mg", 0.715, 0.0756, 0.4256], ["O", 0.8556, 0.716, 0.7901], ["Hf", 0.0889, 0.6424, 0.0012], ["O", 0.1709, 0.1133, 0.6107], ["Hf", 0.6438, 0.4767, 0.9622], ["Mg", 0.1191, 0.4992, 0.7067], ["Mg", 0.5819, 0.996, 0.9622], ["N", 0.6824, 0.83, 0.0388], ["Mg", 0.5725, 0.3108, 0.3322], ["O", 0.4375, 0.0062, 0.6916], ["Mg", 0.8463, 0.2727, 0.3792], ["O", 0.1805, 0.6387, 0.6137], ["N", 0.899, 0.2134, 0.7647], ["O", 0.9617, 0.1929, 0.2712], ["Mg", 0.6016, 0.0319, 0.7163], ["Mg", 0.5083, 0.2933, 0.8351], ["O", 0.4943, 0.3356, 0.49], ["Mg", 0.7988, 0.7049, 0.0872], ["Mg", 0.2647, 0.3229, 0.8103], ["Mg", 0.7637, 0.4432, 0.6948], ["Mg", 0.3587, 0.188, 0.2654], ["Mg", 0.0868, 0.1598, 0.7648], ["Mg", 0.1718, 0.0451, 0.2208], ["Mg", 0.4887, 0.4863, 0.205], ["O", 0.8123, 0.7852, 0.5295], ["Mg", 0.9792, 0.3597, 0.8471], ["Mg", 0.0687, 0.4009, 0.0562], ["Mg", 0.481, 0.1765, 0.5524], ["O", 0.0019, 0.9762, 0.8767], ["Mg", 0.732, 0.5511, 0.2838], ["O", 0.1177, 0.0416, 0.3855], ["O", 0.4528, 0.5577, 0.5844], ["N", 0.4458, 0.3187, 0.2213], ["Mg", 0.3905, 0.8288, 0.3798], ["O", 0.2647, 0.725, 0.3996], ["O", 0.7766, 0.3326, 0.5569], ["O", 0.0219, 0.3229, 0.471], ["Mg", 0.2533, 0.202, 0.0285], ["N", 0.7508, 0.9637, 0.7751], ["Mg", 0.2872, 0.9809, 0.6428], ["Mg", 0.3838, 0.1153, 0.8105], ["Mg", 0.2626, 0.0836, 0.4464], ["Mg", 0.7839, 0.1727, 0.6224], ["Mg", 0.1657, 0.8733, 0.3992], ["O", 0.9582, 0.7733, 0.058], ["Mg", 0.2749, 0.7516, 0.8971], ["O", 0.2886, 0.474, 0.7609], ["O", 0.4336, 0.1071, 0.3977], ["O", 0.2175, 0.1245, 0.873], ["O", 0.1039, 0.7329, 0.8482], ["Mg", 0.8416, 0.9295, 0.6128], ["O", 0.0411, 0.0103, 0.1363], ["Mg", 0.1001, 0.8495, 0.1636], ["O", 0.8244, 0.0692, 0.0557], ["Mg", 0.3086, 0.3972, 0.1379], ["Mg", 0.6182, 0.7896, 0.2743], ["N", 0.0323, 0.6041, 0.412], ["N", 0.9925, 0.8393, 0.3262], ["Mg", 0.9585, 0.1615, 0.1061], ["O", 0.3936, 0.2519, 0.7034], ["Hf", 0.543, 0.7435, 0.0234], ["O", 0.7379, 0.5443, 0.0977], ["Mg", 0.1523, 0.7869, 0.6831], ["N", 0.3576, 0.3247, 0.9635], ["N", 0.5574, 0.4497, 0.8015], ["N", 0.6896, 0.5764, 0.5996], ["O", 0.2421, 0.2419, 0.3873], ["O", 0.587, 0.0796, 0.1172], ["O", 0.115, 0.3207, 0.7293], ["Mg", 0.4418, 0.8505, 0.7668], ["O", 0.9891, 0.5427, 0.1209], ["Mg", 0.3968, 0.4043, 0.6262], ["O", 0.261, 0.8738, 0.7658], ["Mg", 0.9643, 0.8316, 0.7979], ["N", 0.0207, 0.8749, 0.6214], ["Mg", 0.9445, 0.3217, 0.6248], ["Mg", 0.2932, 0.6819, 0.2171], ["Mg", 0.0916, 0.2739, 0.3147], ["O", 0.2153, 0.8645, 0.0162], ["N", 0.4568, 0.8761, 0.9477], ["O", 0.4009, 0.6809, 0.7979], ["Hf", 0.5616, 0.6085, 0.727], ["O", 0.0507, 0.504, 0.8959], ["O", 0.2958, 0.9264, 0.4868], ["O", 0.8491, 0.4322, 0.3152], ["O", 0.6349, 0.6519, 0.883], ["N", 0.652, 0.3118, 0.0184], ["Mg", 0.8161, 0.8451, 0.362], ["Mg", 0.0359, 0.0347, 0.548], ["Hf", 0.35, 0.9156, 0.0996], ["O", 0.5328, 0.7436, 0.4195], ["Mg", 0.6476, 0.745, 0.536], ["O", 0.1335, 0.6881, 0.1717], ["Hf", 0.9741, 0.6726, 0.2608], ["Mg", 0.3218, 0.6089, 0.6809], ["Mg", 0.3507, 0.3734, 0.386], ["N", 0.321, 0.0838, 0.1369], ["N", 0.942, 0.3075, 0.0191], ["N", 0.3305, 0.5279, 0.3002], ["Mg", 0.8022, 0.2839, 0.9227], ["Mg", 0.4655, 0.5989, 0.4173], ["Mg", 0.9852, 0.7664, 0.4941], ["N", 0.4528, 0.7886, 0.1879], ["Mg", 0.8585, 0.0624, 0.8454], ["N", 0.8705, 0.0657, 0.4948], ["Mg", 0.1662, 0.9654, 0.8926], ["Mg", 0.9628, 0.0331, 0.3307], ["Mg", 0.7098, 0.8022, 0.8237], ["O", 0.1702, 0.3134, 0.1536], ["Hf", 0.2, 0.5794, 0.4406], ["Mg", 0.5418, 0.0399, 0.2816], ["O", 0.2558, 0.6061, 0.9917], ["Mg", 0.7079, 0.1891, 0.1347], ["Mg", 0.941, 0.9393, 0.0332], ["O", 0.8011, 0.446, 0.865], ["O", 0.5905, 0.4895, 0.3423], ["O", 0.2382, 0.8871, 0.2413]]}, "run_times": ["r²SCAN and HSE06 on the channel's crystal in our DFT code (4 atoms): 11 s on 16 vCPUs (Intel Xeon).", "melt, quench and vibrations of the glass with PET-MAD, 6 runs (135 atoms): 2,556 to 2,738 s each on 4 vCPUs (AMD EPYC).", "r²SCAN relaxation of the glass in our DFT code, 6 runs (135 atoms): 140 to 1,741 s each on 16 vCPUs (AMD EPYC, Intel Xeon).", "levels of the glass in our DFT code, once with HSE06 and twice with dielectric-dependent PBE0, 6 runs (135 atoms): 454 to 996 s each on 16 vCPUs (AMD EPYC, Intel Xeon).", "melt and quench of the insulator on the channel with PET-MAD, 10 runs (313 atoms): 1,336 to 3,132 s each on 16 vCPUs (AMD EPYC).", "r²SCAN relaxation of the stack in our DFT code, 10 runs (403 atoms): 524 to 1,206 s each on 16 vCPUs (AMD EPYC, Intel Xeon)."]}